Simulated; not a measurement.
{"formula": "Nb6SbTe", "space_group": "Pm-3", "property": "surface energy and work function", "of": {"face": "(1 1 1)", "termination": "half a plane of Sb, with 3 Nb at 0.76 Å beneath it as cut"}, "method": {"name": "r²SCAN on a slab", "program": "dft", "known_error": "In our r²SCAN tests, work functions were 0.2 eV too low on average and up to 0.7 (37 faces of 16 crystals), and five elements' mean surface energies within 21% of measurement; compounds' are untested."}, "notes": ["The surface stress is rough: in our test on one face of a metal, it went from 0.8 to 1.9 N/m with the mesh and the thickness.", "The cut leaves half of one plane on each side, and a face that ends in a whole plane can have very different values.", "The cut breaks 31.2 Nb–Nb (2.64 to 3.23 Å), 12.5 Nb–Sb (2.95 Å) and 12.5 Nb–Te (2.95 Å) bonds per nm², for the two new faces together.", "The slab is bare and stoichiometric. A learned potential (PET-OMat) chose its cut and starting positions, from which r²SCAN relaxed it. A reconstruction may have been missed, and no other thickness was tried.", "The values leave out spin–orbit coupling."], "values": {"surface_energy_J_per_m2": 2.08, "work_function_eV": 3.78, "tensile_surface_stress_averaged_over_directions_N_per_m": 1.4, "outer_atoms_move_out_from_slab_middle_A": {"Sb": -0.05}}, "structure": {"cell": {"a": 5.272}, "sites": [["Nb", "6f", 0.2501, 0, 0.5], ["Sb", "1a", 0, 0, 0], ["Te", "1b", 0.5, 0.5, 0.5]], "relaxed_in": "r²SCAN", "starting_structure": "a guess, made by putting other elements into another crystal's structure, and relaxing or resizing it with learned potentials", "slab": {"atoms": 64, "thickness_A": 12.2, "surface_cell": {"a": 7.46, "b": 12.91, "gamma": 90.0}}}, "ground_state": {"method": "r²SCAN", "program": "dft", "energy_above_hull_meV_per_atom": 1, "magnetic_order": "none"}, "notes_on_the_results": {"notes": ["Another cut of this face gives 2.09 J/m², as the mean of its two sides."]}, "run_times": {"this_property": ["The learned potential PET-OMat, first guess at the structure, which DFT may not use (8 atoms): 13 s on 4 vCPUs (AMD EPYC).", "The learned potential PET-OMat, screening and relaxations of candidate slabs, 3 runs (at most 112 atoms): from 53 s (1 face) to 2.4 min (9 faces) on 16 vCPUs (AMD EPYC), summing to 4.7 min.", "r²SCAN relaxation in a fixed cell, 8 runs (cell with vacuum): from 19 s (32 atoms, 25 k-points, 6 steps) to 3.4 min (48 atoms, 28 k-points, 7 steps) on 16 vCPUs, summing to 10 min.", "r²SCAN single point, 13 runs: from 25 s (16 atoms, 792 k-points) to 3.8 min (64 atoms, 40 k-points, cell with vacuum) on 16 vCPUs, summing to 18 min.", "r²SCAN single point, 3 runs (8 atoms): from 60 s (1,573 k-points) to 3.0 min (1,408 k-points) on 4 vCPUs (Intel Xeon), summing to 5.8 min.", "Together these used 9.2 vCPU-hours.", "These runs were for 8 cuts of its faces together."]}}